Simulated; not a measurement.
{"formula": "SmTe", "space_group": "Fm-3m", "property": "sound speeds, the Debye temperature, and rough estimates of the thermal conductivity", "method": {"name": "Christoffel's equation for sound, starting from the crystal as relaxed in PBEsol+U (U = 5 eV on Sm)", "program": "dft", "run_in": "PBEsol+U", "by_quantity": ["Debye temperature, longitudinal speed of sound, transverse speed of sound: PBEsol+U, from the elastic constants"], "in_general": "The elastic constants, from strained cells in the ground state's own method, give the speeds and the Debye temperature. Cahill's model gives the conductivity of a glass, and Slack's formula a rough one for the crystal, with no scattering calculated and the anharmonicity guessed from Poisson's ratio. In our test on 51 measured crystals, with r²SCAN's elastic constants, Slack's was typically off by a factor of 2.6, either way. The ground state's own program gives the stresses. Our own scripts fit the elastic constants to them, and apply the published formulas.", "caveats": ["Its ground states have the 4f electrons of Sm in the valence, without multiplets, so a moment is a spin moment alone. The real Sm²⁺ ion has no moment in its ground state, since its orbital moment cancels its spin. So the magnetic order here isn't real, though in our tests with r²SCAN+U it moved the gap by 0.5 eV."]}, "structure": {"cell": {"a": 6.508}, "sites": [["Sm", "4a", 0, 0, 0], ["Te", "4b", 0.5, 0.5, 0.5]], "relaxed_in": "PBEsol+U (U = 5 eV on Sm)", "starting_structure": "a measured one from the Crystallography Open Database"}, "values": {"longitudinal_sound_speed_of_a_polycrystal_in_km/s": 3.22, "shear_sound_speed_of_a_polycrystal_in_km/s": 1.91, "Debye_mean_of_the_sound_speeds_in_km/s": 2.05, "highest_sound_speed_in_any_direction_in_km/s": 3.82, "lowest_sound_speed_in_any_direction_in_km/s": 1.53, "acoustic_impedance_of_a_polycrystal_in_MRayl": 21.5, "Debye_temperature_from_the_elastic_constants_in_K": 188, "least_lattice_thermal_conductivity_at_300_K_by_Cahill's_model_in_W/(m_K)": 0.36, "lattice_thermal_conductivity_at_300_K_by_Slack's_formula_in_W/(m_K)": null}, "notes_on_the_results": {"notes": ["Sound, from the elastic constants by the DFT code's PBEsol+U: in a polycrystal 3.22 km/s lengthwise and 1.91 in shear, from a bulk modulus of 36.6 GPa, a shear modulus of 24.5 GPa and a density of 6.70 g/cm³. Its acoustic impedance is 21.5 MRayl.", "The three waves' speeds in km/s are 3.82, 1.53 and 1.53 along a. Over all directions they range from 1.53 to 3.82.", "Debye temperature: 188 K, from a mean speed of 2.05 km/s, which is over the single crystal's directions and weights the slowest waves most.", "Cahill's model gives 0.36 W/(m K) at 300 K for the conductivity that its lattice would have as a glass, which is roughly the least that it could have.", "In PBEsol+U it is a metal, whose electrons carry and scatter heat, so Slack's estimate is left out."]}, "run_times": {"this_calculation": ["PBEsol+U relaxation in a fixed cell for the elastic constants, 2 runs (2 atoms, 18×18×18 k-mesh, spin-polarised, 1 step): 40 to 41 s each on 16 vCPUs.", "PBEsol+U relaxation in a fixed cell for the elastic constants (2 atoms, 18×18×18 k-mesh, spin-polarised, 1 step): 17 s on 4 vCPUs (AMD EPYC).", "Together these used 23 vCPU-minutes."]}}